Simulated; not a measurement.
{"material": "WSi₂N₄ on MoSi₂N₄", "family": "stacked monolayers of unlike semiconductors", "design": {"first": "MoSi2N4", "second": "WSi2N4"}, "what": "The band offsets of one monolayer on another. The barrier for an electron is the second sheet's conduction edge less the first's, and for a hole the first's valence edge less the second's. Where a sheet's two faces are of different elements, the one named last faces the other sheet. A polar sheet's free structure may be given either way up. No sheet's stability was tested. Structures are Cartesian, in Å.", "method": "Each free sheet is relaxed in r²SCAN+rVV10 within its structure type, after a rough relaxation in PBEsol. Its band edges against the vacuum are HSE06's, with r²SCAN's shift by spin–orbit coupling. A slightly strained common cell, relaxed in r²SCAN+rVV10, adds the dipole that joining makes. It stands for a twisted or incommensurate stack, on which the spacing and binding depend. The sheets' mixing of states and screening of each other are left out, as are excitons, and an alloy is one ordered cell. All is in VASP, without spin polarisation.", "check_against_measurements": {"summary": "No barrier for electrons was scored against a measurement in this family. Five between dichalcogenides of Mo, W or Pt were missed by 0.07 eV on average (Baranowski 2017, Li 2021, Catanzaro 2023, Zhao 2024, Zhang 2025). The one that was found for another sheet, from MoS₂ into BN, is converted from two measurements for holes that disagree (Xing 2020, Huberich 2026), and the calculation is 1.3 eV under their mean. The barrier for holes failed its check, mostly through doubtful measurements that it missed by up to 2.8 eV, as from WSe₂ into SnS₂ (Zribi 2019). It was 0.4 to 0.5 eV too small into BN from three dichalcogenides (Ulstrup 2019, Sushko 2020, Magorrian 2022), and 0.4 too large from MoSe₂ into PbI₂ (Xiao 2020). From WS₂ into GaS it is 0.97 eV, against 0.58 for stoichiometric GaS and 0.92 for a sulphur-poor film (Lu 2021). The least change below is a guess from those misses. No binding energy was checked.", "properties": {"barrier for electrons": {"bar": "unchecked", "least_change_taken_as_resolved": "0.6 eV"}}, "failed": {"barrier for holes": "an error in a change of 1.12 eV, against a bar of 0.35 and 1.07 for predicting no change, mostly through three doubtful measurements among nine"}}, "caution": "Some of these results are doubtful; see the notes after them.", "first": {"name": "MoSi2N4", "formula": "MoSi2N4", "structure_type": "seven planes, like MoSi₂N₄", "edges_against_the_facing_vacuum_eV": {"r2SCAN": {"valence": -5.444, "conduction": -3.516}, "HSE06": {"valence": -5.892, "conduction": -3.493}, "HSE06_with_spin_orbit_shift": {"valence": -5.893, "conduction": -3.497}}, "edges_in_this_cell's_zone": ["Γ", "K"], "gap_eV": 2.396, "least_direct_gap_eV": 2.538, "vacuum_rise_from_far_to_facing_side_eV": -0.0, "before_relaxing": {"symbols": ["N", "Si", "N", "Mo", "N", "Si", "N"], "cell": [[2.9484, 0.0, 0.0], [-1.4742, 2.553389, 0.0], [0.0, 0.0, 21.283563]], "positions": [[1.4742, 0.85113, 7.0], [0.0, 1.70226, 7.643982], [0.0, 1.70226, 9.463982], [0.0, 0.0, 10.641782], [0.0, 1.70226, 11.819581], [0.0, 1.70226, 13.639581], [1.4742, 0.85113, 14.283563]]}, "relaxed": {"symbols": ["N", "Si", "N", "Mo", "N", "Si", "N"], "cell": [[2.891217, 0.0, 0.0], [-1.445609, 2.503867, 0.0], [0.0, 0.0, 20.957404]], "positions": [[1.445609, 0.834622, 7.0], [0.0, 1.669245, 7.495911], [0.0, 1.669245, 9.231317], [0.0, -0.0, 10.478702], [0.0, 1.669245, 11.726088], [0.0, 1.669245, 13.461494], [1.445609, 0.834622, 13.957404]]}}, "second": {"name": "WSi2N4", "formula": "WSi2N4", "structure_type": "seven planes, like MoSi₂N₄", "edges_against_the_facing_vacuum_eV": {"r2SCAN": {"valence": -5.199, "conduction": -2.913}, "HSE06": {"valence": -5.583, "conduction": -2.824}, "HSE06_with_spin_orbit_shift": {"valence": -5.598, "conduction": -2.868}}, "edges_in_this_cell's_zone": ["Γ", "K"], "gap_eV": 2.73, "least_direct_gap_eV": 2.76, "vacuum_rise_from_far_to_facing_side_eV": 0.0, "before_relaxing": {"symbols": ["N", "Si", "N", "W", "N", "Si", "N"], "cell": [[2.9484, 0.0, 0.0], [-1.4742, 2.553389, 0.0], [0.0, 0.0, 21.318539]], "positions": [[1.4742, 0.85113, 7.0], [0.0, 1.70226, 7.643982], [0.0, 1.70226, 9.463982], [0.0, 0.0, 10.659269], [0.0, 1.70226, 11.854557], [0.0, 1.70226, 13.674557], [1.4742, 0.85113, 14.318539]]}, "relaxed": {"symbols": ["N", "Si", "N", "W", "N", "Si", "N"], "cell": [[2.895136, 0.0, 0.0], [-1.447568, 2.507261, 0.0], [0.0, 0.0, 20.969224]], "positions": [[1.447568, 0.835754, 7.0], [0.0, 1.671507, 7.492922], [0.0, 1.671507, 9.227917], [0.0, -0.0, 10.484612], [0.0, 1.671507, 11.741307], [0.0, 1.671507, 13.476302], [1.447568, 0.835754, 13.969224]]}}, "alignment": "type II, with electrons in MoSi₂N₄ and holes in WSi₂N₄, 2.10 eV apart", "barriers_from_first_into_second_eV": {"electron": 0.628, "hole": -0.293}, "stack": {"principal_strains": [[0.0007, 0.0007], [-0.0007, -0.0007]], "spacing_A": 3.217, "rigid_binding_meV_per_A2": 22.64, "rise_of_second_sheet_by_the_dipole_eV": -0.001, "before_relaxing": {"symbols": ["N", "Si", "N", "Mo", "N", "Si", "N", "N", "Si", "N", "Mo", "N", "Si", "N", "N", "Si", "N", "Mo", "N", "Si", "N", "N", "Si", "N", "Mo", "N", "Si", "N", "N", "Si", "N", "Mo", "N", "Si", "N", "N", "Si", "N", "Mo", "N", "Si", "N", "N", "Si", "N", "Mo", "N", "Si", "N", "N", "Si", "N", "W", "N", "Si", "N", "N", "Si", "N", "W", "N", "Si", "N", "N", "Si", "N", "W", "N", "Si", "N", "N", "Si", "N", "W", "N", "Si", "N", "N", "Si", "N", "W", "N", "Si", "N", "N", "Si", "N", "W", "N", "Si", "N", "N", "Si", "N", "W", "N", "Si", "N"], "cell": [[7.654627, 0.0, 0.0], [-3.827313, 6.629101, 0.0], [0.0, 0.0, 30.914628]], "positions": [[3.827314, 2.209701, 7.0], [3.280554, 0.631343, 7.495911], [3.280554, 0.631343, 9.231317], [4.920831, 0.947014, 10.478702], [3.280554, 0.631343, 11.726088], [3.280554, 0.631343, 13.461494], [3.827314, 2.209701, 13.957404], [3.280555, 5.050745, 7.0], [2.733795, 3.472387, 7.495911], [2.733795, 3.472387, 9.231317], [4.374073, 3.788058, 10.478702], [2.733795, 3.472387, 11.726088], [2.733795, 3.472387, 13.461494], [3.280555, 5.050745, 13.957404], [1.093519, 3.156716, 7.0], [0.546759, 1.578358, 7.495911], [0.546759, 1.578358, 9.231317], [2.187036, 1.894029, 10.478702], [0.546759, 1.578358, 11.726088], [0.546759, 1.578358, 13.461494], [1.093519, 3.156716, 13.957404], [6.561109, 1.262687, 7.0], [2.187036, 6.31343, 7.495911], [2.187036, 6.31343, 9.231317], [0.0, 0.0, 10.478702], [2.187036, 6.31343, 11.726088], [2.187036, 6.31343, 13.461494], [6.561109, 1.262687, 13.957404], [0.54676, 5.997759, 7.0], [0.0, 4.419401, 7.495911], [0.0, 4.419401, 9.231317], [1.640278, 4.735072, 10.478702], [0.0, 4.419401, 11.726088], [0.0, 4.419401, 13.461494], [0.54676, 5.997759, 13.957404], [-1.640276, 4.10373, 7.0], [5.46759, 2.525372, 7.495911], [5.46759, 2.525372, 9.231317], [-0.546759, 2.841043, 10.478702], [5.46759, 2.525372, 11.726088], [5.46759, 2.525372, 13.461494], [-1.640276, 4.10373, 13.957404], [1.640277, 0.315672, 7.0], [-2.733795, 5.366416, 7.495911], [-2.733795, 5.366416, 9.231317], [-1.093517, 5.682087, 10.478702], [-2.733795, 5.366416, 11.726088], [-2.733795, 5.366416, 13.461494], [1.640277, 0.315672, 13.957404], [0.310001, 4.589401, 23.914628], [1.950277, 4.27373, 23.421706], [1.950277, 4.27373, 21.686711], [1.403519, 5.852087, 20.430016], [1.950277, 4.27373, 19.173321], [1.950277, 4.27373, 17.438326], [0.310001, 4.589401, 16.945404], [2.497037, 2.695372, 23.914628], [4.137313, 2.379701, 23.421706], [4.137313, 2.379701, 21.686711], [3.590555, 3.958058, 20.430016], [4.137313, 2.379701, 19.173321], [4.137313, 2.379701, 17.438326], [2.497037, 2.695372, 16.945404], [4.684072, 0.801343, 23.914628], [6.324349, 0.485672, 23.421706], [6.324349, 0.485672, 21.686711], [5.777591, 2.064029, 20.430016], [6.324349, 0.485672, 19.173321], [6.324349, 0.485672, 17.438326], [4.684072, 0.801343, 16.945404], [5.230832, 3.642386, 23.914628], [-0.783518, 3.326715, 23.421706], [-0.783518, 3.326715, 21.686711], [-1.330277, 4.905072, 20.430016], [-0.783518, 3.326715, 19.173321], [-0.783518, 3.326715, 17.438326], [5.230832, 3.642386, 16.945404], [-0.236759, 1.748357, 23.914628], [1.403518, 1.432686, 23.421706], [1.403518, 1.432686, 21.686711], [0.856759, 3.011043, 20.430016], [1.403518, 1.432686, 19.173321], [1.403518, 1.432686, 17.438326], [-0.236759, 1.748357, 16.945404], [-1.877035, 6.48343, 23.914628], [-0.236759, 6.167759, 23.421706], [-0.236759, 6.167759, 21.686711], [3.043795, 1.117014, 20.430016], [-0.236759, 6.167759, 19.173321], [-0.236759, 6.167759, 17.438326], [-1.877035, 6.48343, 16.945404], [3.043796, 5.536415, 23.914628], [4.684073, 5.220744, 23.421706], [4.684073, 5.220744, 21.686711], [0.31, 0.17, 20.430016], [4.684073, 5.220744, 19.173321], [4.684073, 5.220744, 17.438326], [3.043796, 5.536415, 16.945404]]}, "relaxed": {"symbols": ["N", "Si", "N", "Mo", "N", "Si", "N", "N", "Si", "N", "Mo", "N", "Si", "N", "N", "Si", "N", "Mo", "N", "Si", "N", "N", "Si", "N", "Mo", "N", "Si", "N", "N", "Si", "N", "Mo", "N", "Si", "N", "N", "Si", "N", "Mo", "N", "Si", "N", "N", "Si", "N", "Mo", "N", "Si", "N", "N", "Si", "N", "W", "N", "Si", "N", "N", "Si", "N", "W", "N", "Si", "N", "N", "Si", "N", "W", "N", "Si", "N", "N", "Si", "N", "W", "N", "Si", "N", "N", "Si", "N", "W", "N", "Si", "N", "N", "Si", "N", "W", "N", "Si", "N", "N", "Si", "N", "W", "N", "Si", "N"], "cell": [[7.654627, 0.0, 0.0], [-3.827313, 6.629101, 0.0], [0.0, 0.0, 31.141044]], "positions": [[3.827295, 2.209674, 7.0], [3.280979, 0.631112, 7.495214], [3.280491, 0.631455, 9.231009], [4.920846, 0.946968, 10.478272], [3.280448, 0.631521, 11.725713], [3.280998, 0.631134, 13.46165], [3.82797, 2.209774, 13.956403], [3.280459, 5.050915, 7.000016], [2.733374, 3.472163, 7.495212], [2.733929, 3.472404, 9.231007], [4.374105, 3.788125, 10.478283], [2.733918, 3.472335, 11.725568], [2.733464, 3.472332, 13.462065], [3.281267, 5.049585, 13.954104], [1.093496, 3.156785, 7.000116], [0.546998, 1.578201, 7.494953], [0.546624, 1.578337, 9.231019], [2.186952, 1.894063, 10.478266], [0.546498, 1.578518, 11.725489], [0.547117, 1.578134, 13.462012], [1.093279, 3.156661, 13.95613], [6.561316, 1.262636, 7.000024], [2.187081, 6.313747, 7.494957], [2.187115, 6.313334, 9.231018], [1.6e-05, 6e-06, 10.478282], [2.187026, 6.313202, 11.725589], [2.187121, 6.313878, 13.461683], [6.560019, 1.261639, 13.955668], [0.546673, 5.997683, 7.000125], [8e-06, 4.419422, 7.49527], [-2e-06, 4.419406, 9.230945], [1.640325, 4.735075, 10.478262], [8.8e-05, 4.419439, 11.725447], [-9.5e-05, 4.419393, 13.46254], [0.546442, 5.997984, 13.956203], [-1.640201, 4.103667, 7.000108], [5.467595, 2.525886, 7.495216], [5.467531, 2.525247, 9.231009], [-0.546743, 2.841051, 10.478256], [5.467602, 2.52527, 11.725697], [5.467533, 2.525747, 13.461833], [-1.639006, 4.104379, 13.955286], [1.640118, 0.315485, 7.00003], [-2.734065, 5.366325, 7.494947], [-2.733738, 5.366555, 9.231002], [-1.093551, 5.6821, 10.47828], [-2.733628, 5.366537, 11.725537], [-2.734096, 5.366374, 13.461132], [1.63925, 0.316911, 13.954222], [0.309757, 4.589262, 24.140938], [1.950787, 4.273654, 23.647405], [1.950079, 4.273837, 21.913614], [1.403823, 5.851628, 20.655905], [1.950113, 4.273796, 19.398547], [1.950684, 4.273522, 17.664525], [0.309338, 4.588795, 17.171611], [2.497115, 2.695392, 24.140983], [4.137209, 2.379631, 23.647409], [4.13735, 2.379684, 21.913573], [3.590713, 3.958053, 20.656033], [4.137151, 2.379665, 19.398689], [4.13745, 2.379807, 17.663656], [2.496934, 2.695876, 17.171713], [4.684011, 0.801204, 24.140985], [6.324324, 0.485637, 23.647586], [6.324254, 0.485771, 21.913625], [5.777346, 2.064037, 20.656041], [6.324301, 0.485961, 19.39863], [6.32428, 0.485287, 17.664475], [4.684291, 0.801461, 17.171967], [5.231046, 3.642308, 24.140973], [-0.783709, 3.326925, 23.647271], [-0.783604, 3.326868, 21.913609], [-1.330539, 4.905349, 20.656164], [-0.783668, 3.326775, 19.39857], [-0.783387, 3.326767, 17.664118], [5.229806, 3.641644, 17.172631], [-0.23672, 1.748275, 24.141044], [1.403544, 1.432391, 23.647538], [1.403437, 1.432597, 21.913633], [0.856831, 3.01129, 20.65599], [1.40365, 1.432625, 19.398522], [1.403295, 1.432512, 17.664577], [-0.235164, 1.748882, 17.172416], [-1.87729, 6.483487, 24.140963], [-0.236346, 6.168009, 23.647441], [-0.236816, 6.16779, 21.913592], [3.043886, 1.116972, 20.65627], [-0.236677, 6.167793, 19.398701], [-0.236475, 6.167921, 17.664144], [-1.876472, 6.482094, 17.17385], [3.043834, 5.536348, 24.140943], [-2.970508, 5.220807, 23.647371], [-2.970667, 5.220827, 21.913627], [0.30957, 0.16995, 20.656331], [-2.970588, 5.220748, 19.398705], [-2.970435, 5.220717, 17.665232], [3.043163, 5.537685, 17.174124]]}}, "notes_on_the_results": {"warnings": ["One barrier is too near zero for this method to settle the type of alignment."]}, "run_times": ["r²SCAN+rVV10 relaxation of a free sheet in VASP, on 11×11 k-points, 2 runs (7 atoms): 219 to 274 s each on 16 vCPUs (AMD EPYC).", "r²SCAN and HSE06 bands of a free sheet in VASP, on 18×18 k-points, 2 runs (7 atoms): 476 to 652 s each on 16 vCPUs (AMD EPYC, Intel Xeon).", "r²SCAN bands of a free sheet with spin–orbit coupling in VASP, on 36×36 k-points, 2 runs (7 atoms): 865 to 925 s each on 16 vCPUs (AMD EPYC).", "r²SCAN+rVV10 search for the stack's spacing in VASP, on 3×3 k-points (98 atoms): 1,369 s on 16 vCPUs (AMD EPYC).", "r²SCAN+rVV10 relaxation of the stack in VASP, on 3×3 k-points (98 atoms): 1,528 s on 16 vCPUs (AMD EPYC).", "r²SCAN+rVV10 energy and dipole of the stack in VASP, on 3×3 k-points (98 atoms): 771 s on 16 vCPUs (AMD EPYC).", "r²SCAN+rVV10 energy and dipole of the stack's lower sheet in VASP, on 3×3 k-points (49 atoms): 835 s on 16 vCPUs (AMD EPYC).", "r²SCAN+rVV10 energy and dipole of the stack's upper sheet in VASP, on 3×3 k-points (49 atoms): 706 s on 16 vCPUs (AMD EPYC)."]}